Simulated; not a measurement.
{"formula": "Li2YScPd2Sn2", "space_group": "P-4m2", "property": "relaxed structure and formation energy", "method": {"name": "r²SCAN", "program": "dft", "known_error": "On alloys and other crystals with few anions or none in our tests, it missed measured formation enthalpies by 0.05 eV per atom and volumes by 1.5% on average. Its competing phases and elements may have used any of our builds. Put on one zero, their energies agreed within 0.13 meV per atom in nine of ten, but about one magnetic run in fifty ended in another state."}, "notes": ["A learned potential took the relaxation's first steps, and DFT finished it. No distortion of lower symmetry was looked for, except any that an order of spins or orbitals brings, so the crystal may be unstable against one.", "The values with spin–orbit coupling rest on a further run, with no atom moved. All the others leave it out.", "The hull is built from a list of measured and predicted phases of these elements, in the same method. Most of those were relaxed by a learned potential and then loosely by DFT, which in a few left the potential's cell as it was.", "In our tests the cohesive energies of 22 transition metals missed by 0.4 eV per atom on average, and a compound carries its elements' errors in proportion.", "A label such as Sn1 counts that element's sites, in the structure's order.", "Our list of phases has no other structure of this formula, so none was compared.", "In an intermetallic compound, boride, carbide or silicide of a transition metal, the gap in r²SCAN can be too wide as well as too narrow."], "caution": "Some of these results are doubtful; see the notes after them.", "values": {"formation_energy_eV_per_atom": -0.836, "energy_above_hull_meV_per_atom": 6, "cohesive_energy_eV_per_atom": 4.09, "band_gap_eV": 0.33, "gap_is_direct": false, "least_direct_gap_eV": 0.52, "density_g_per_cm3": 6.88, "volume_Å3_per_atom": 18.05, "magnetic_order": "none", "formation_energy_with_spin_orbit_eV_per_atom": -0.835, "band_gap_with_spin_orbit_eV": 0.33, "least_direct_gap_with_spin_orbit_eV": 0.5, "dimensions_of_bonding": 3, "is_polar": false, "nearest_neighbours_Å": {"Li–Sc": 2.81, "Li–Sn": 2.81, "Pd–Sn": 2.81, "Sc–Pd": 2.81, "Y–Pd": 2.92}, "neighbours": {"Li": "2 Sc at 2.81 Å, 4 Sn (2 at 2.81 and 2 at 2.92 Å), 2 Y at 2.92 Å and 5 Pd (1 at 3.12 and 4 at 3.30 Å)", "Y": "4 Pd at 2.92 Å, 4 Li at 2.92 Å and 6 Sn (4 at 3.30 and 2 at 3.31 Å)", "Sc": "4 Li at 2.81 Å, 4 Pd at 2.81 Å and 6 Sn (4 at 3.30 and 2 at 3.31 Å)", "Pd": "2 Sc at 2.81 Å, 4 Sn (2 at 2.81 and 2 at 2.92 Å), 2 Y at 2.92 Å and 5 Li (1 at 3.12 and 4 at 3.30 Å)", "Sn1": "4 Pd at 2.92 Å, 4 Li at 2.92 Å, 4 Y at 3.30 Å and 2 Sc at 3.31 Å", "Sn2": "4 Li at 2.81 Å, 4 Pd at 2.81 Å, 4 Sc at 3.30 Å and 2 Y at 3.31 Å"}, "lowest_mixture_of_other_formulas": [{"formula": "LiScPdSn", "space_group": "F-43m", "share_of_atoms": 0.5, "formation_energy_eV_per_atom": -0.831, "structure_is_from": "our own calculations"}, {"formula": "LiYPdSn", "space_group": "F-43m", "share_of_atoms": 0.5, "formation_energy_eV_per_atom": -0.853, "structure_is_from": "OQMD"}], "energy_above_that_mixture_meV_per_atom": 6}, "structure": {"cell": {"a": 4.67, "c": 6.621}, "sites": [["Li", "2g", 0, 0.5, 0.2647], ["Y", "1a", 0, 0, 0], ["Sc", "1c", 0.5, 0.5, 0.5], ["Pd", "2g", 0, 0.5, 0.7363], ["Sn", "1b", 0.5, 0.5, 0], ["Sn", "1d", 0, 0, 0.5]], "relaxed_in": "r²SCAN", "before_relaxation": {"source": "a calculated one from the Open Quantum Materials Database", "space_group": "P-4m2", "cell": {"a": 4.688, "c": 6.652}, "sites": [["Li", "2g", 0, 0.5, 0.2639], ["Y", "1a", 0, 0, 0], ["Sc", "1c", 0.5, 0.5, 0.5], ["Pd", "2g", 0, 0.5, 0.7372], ["Sn", "1b", 0.5, 0.5, 0], ["Sn", "1d", 0, 0, 0.5]]}}, "notes_on_the_results": {"notes": ["With a gap as narrow as this crystal's, r²SCAN can put the wrong valley lowest, as it does in Ge.", "The formation energy is relative to bcc Li, hcp Y (ferromagnetic in r²SCAN, unlike the real metal; the moments lower that metal by about 40 meV per Y atom), hcp Sc (ferromagnetic in r²SCAN, unlike the real metal; the moments lower that metal by about 40 meV per Sc atom), fcc Pd (ferromagnetic in r²SCAN, unlike the real metal; the moments lower that metal by about 10 meV per Pd atom) and grey Sn.", "No moments survive from a start with parallel spins.", "The band gap is indirect, from a point near k = (0.21, 0, 0) to Z. The least direct gap lies at Γ. Here k is in the reciprocal axes of the conventional cell."]}, "run_times": {"relaxation_and_ground_state": ["The learned potential PET-MAD, first guess at the structure, which DFT may not use (8 atoms): 14 s on 4 vCPUs (AMD EPYC).", "r²SCAN single point, 3 runs (8 atoms): from 12 s (96 k-points) to 16 s (64 k-points, spin-polarised) on 4 vCPUs (Intel Xeon), summing to 42 s.", "r²SCAN relaxation (8 atoms, 108 k-points, 5 steps): 19 s on 4 vCPUs (Intel Xeon).", "r²SCAN single point with band energies, 3 runs (8 atoms, 150 k-points): from 10 s (bands at 11 k-points) to 29 s (bands at 90 k-points) on 4 vCPUs (Intel Xeon), summing to 57 s.", "r²SCAN+SOC single point with band energies (8 atoms, 96 k-points, bands at 12 k-points): 34 s on 4 vCPUs (Intel Xeon).", "Together these used 11 vCPU-minutes."]}}